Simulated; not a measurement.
{"formula": "BiGa2Te4", "space_group": "I4/m", "property": "effective masses", "method": {"name": "r²SCAN+rVV10 without spin–orbit coupling or phonons, as the bare bands' conductivity masses, averaged over each edge's carriers at 300 K", "program": "The DFT code and BoltzTraP2 26.3.1", "known_error": "We have no test on magnets, whose masses depend strongly on the functional."}, "notes": ["A carrier's mass is the harmonic mean over directions.", "The distance to the next band is the least at one k-point, among the states within 0.1 eV of the edge.", "The masses are averaged over magnetic domains.", "The moments are held in their order, which a real crystal may have lost at 300 K. Another order, even of nearly the same energy, can halve or double a heavy mass.", "The remaining notes are on the crystal's structure and ground state.", "The ground state's two gaps alone don't show whether spin–orbit coupling has inverted the bands.", "Without spin–orbit coupling, the gap in r²SCAN+rVV10 of a compound of Pb, Bi or Po can be far wider than the real one, as it is in PbTe and Bi₂Te₃.", "With spin–orbit coupling a gap in r²SCAN+rVV10 is usually too narrow, unless the bands are inverted, so it needn't be nearer the real one than the gap without.", "r²SCAN+rVV10 can choose the wrong magnetic order, or give one to a crystal that really has none."], "caution": "Some of these results are doubtful; see the notes after them.", "structure": {"cell": {"a": 8.193, "c": 6.784}, "sites": [["Bi", "2a", 0, 0, 0], ["Ga", "4d", 0, 0.5, 0.25], ["Te", "8h", 0.1868, 0.3377, 0]], "relaxed_in": "r²SCAN+rVV10", "starting_structure": "a calculated one from the Alexandria database"}, "values": {"electron_mass_mₑ": 0.69, "electron_masses_by_direction_mₑ": {"in the ab plane": 0.58, "along c": 1.1}, "electron_density_of_states_mass_mₑ": 0.88, "effective_density_of_conduction_states_at_300_K_per_cm3": 2.1e+19, "distance_to_the_next_conduction_band_of_its_spin_eV": 1.3, "hole_mass_mₑ": 0.52, "hole_masses_by_direction_mₑ": {"in the ab plane": 0.38, "along c": 2.0}, "hole_density_of_states_mass_mₑ": 2.2, "effective_density_of_valence_states_at_300_K_per_cm3": 8.3e+19, "distance_to_the_next_valence_band_of_its_spin_eV": 0.06}, "ground_state": {"method": "r²SCAN+rVV10", "program": "dft", "energy_above_hull_meV_per_atom": 82, "magnetic_order": "antiferromagnetic"}, "notes_on_the_results": {"notes": ["Spin–orbit coupling, which is left out, takes much of r²SCAN+rVV10's gap, so the real masses may be far from these, and even several times lighter.", "The gap of these bands, 0.42 eV, is well under HSE06's, 0.73, so their edges may be other states than the real ones, or have other shapes.", "The magnetic cell is twice as large as the crystal's primitive cell. That folds the bands, so the next band can be the same one, brought from another wavevector.", "The remaining notes are on the crystal's structure and ground state.", "The crystal lies 82 meV per atom above another structure of this formula, one built by analogy with a form of BiGa₂Se₄, in space group P4/nnc.", "A non-collinear magnetic order, of which none was calculated, is likely to be lower."]}, "run_times": {"this_property": ["r²SCAN+rVV10 single point with band energies, 6 runs (14 atoms, 180 k-points, spin-polarised): from 31 s (bands at 55 k-points) to 2.6 min (bands at 320 k-points) on 16 vCPUs, summing to 9.2 min.", "BoltzTraP2, band interpolation and Boltzmann transport (14 atoms, 10 bands, 610 irreducible k-points): 26 s on 4 vCPUs (AMD EPYC).", "Together these used 2.5 vCPU-hours."]}}